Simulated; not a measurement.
{"formula": "K2ZnSbH", "space_group": "P2_1/m", "property": "orbital make-up of the electronic states", "method": {"name": "r²SCAN+rVV10, with Löwdin's projections of the states", "program": "our DFT code", "known_error": "In our tests on 61 crystals, our DFT code and VASP agreed within 0.05 eV on a centre and 1 point on a share nine times in ten, but another choice of orbitals often changes a share by 10 to 60% of itself, and typically moves a centre by 0.1 eV, or by 0.3 for an early metal's d and 0.7 for a metal's p."}, "notes": ["Our DFT code projects the states on free atoms' orbitals, made orthogonal by Löwdin's method, and our own script averages over energy, so counts and shares are approximate.", "A shell's centre is the mean energy of the middle 80% of its filled states, over all its element's atoms, and its marks are the means around their 10% and 90% points. Its count includes its share of the bonds, so a formally empty shell has one too.", "In our tests against measurement (in arXiv:1505.05245 and arXiv:2007.11150), r²SCAN put the d states of Zn and Cd 1.6 to 3.2 eV too high.", "Energies are from the valence-band top, and states are counted down to −12 eV, or −17 for K 3p, Zn 3d, Sb 5s and Sb 5p. A shell may have gaps between its marks, so its centre is a mean and needn't be a level. Weight in a distant band can pull a mark far out, and the centre too.", "The shares of the highest filled and the lowest empty state are means over any states that are degenerate with them. Those within 0.3 eV can differ, since a flatter band nearby can outweigh that state.", "These states are calculated without spin–orbit coupling, which would split Sb 5p.", "The remaining notes are on the crystal's structure and ground state.", "The gap in r²SCAN+rVV10 is typically 20 to 30% too narrow, by our tests."], "caution": "Some of these results are doubtful; see the notes after them.", "structure": {"cell": {"a": 7.016, "b": 4.444, "c": 9.573, "beta": 108.65}, "sites": [["K", "2e", 0.1956, 0.25, 0.4032], ["K", "2e", 0.2169, 0.25, 0.959], ["Zn", "2e", 0.5533, 0.25, 0.7632], ["Sb", "2e", 0.6498, 0.25, 0.2867], ["H", "2e", 0.8043, 0.25, 0.8323]], "relaxed_in": "r²SCAN+rVV10", "starting_structure": "a calculated one from the Alexandria database"}, "values": {"filled_shells": {"K 3p": {"electrons_per_atom": 6.0, "centre_eV": -14.29, "lower_mark_eV": -14.4, "upper_mark_eV": -14.2}, "Zn 3d": {"electrons_per_atom": 10.0, "centre_eV": -6.77, "lower_mark_eV": -7.1, "upper_mark_eV": -6.5}, "Sb 5s": {"electrons_per_atom": 1.8, "centre_eV": -8.05, "lower_mark_eV": -8.7, "upper_mark_eV": -5.1}, "Sb 5p": {"electrons_per_atom": 4.7, "centre_eV": -0.88, "lower_mark_eV": -3.0, "upper_mark_eV": -0.1}, "H 1s": {"electrons_per_atom": 1.6, "centre_eV": -3.59, "lower_mark_eV": -6.2, "upper_mark_eV": -0.9}}, "shares_within_0.3_eV_of_the_valence_band_top_percent": {"Sb 5p": 90, "Zn 3d": 1, "H 1s": 1, "the rest": 8}, "shares_within_0.3_eV_of_the_conduction_band_bottom_percent": {"Sb 5p": 4, "Sb 5s": 3, "the rest": 92}, "shares_of_the_highest_filled_state_percent": {"Sb 5p": 95, "Zn 3d": 1, "the rest": 4}, "shares_of_the_lowest_empty_state_percent": {"Sb 5s": 2, "Sb 5p": 2, "the rest": 96}}, "ground_state": {"method": "r²SCAN+rVV10", "program": "our DFT code", "energy_above_hull_meV_per_atom": 21, "magnetic_order": "none"}, "notes_on_the_results": {"notes": ["The highest energy at which K 3p holds most of the states is −14.12 eV, and the next band begins 5.25 eV above that.", "The rest of the states lies in shells that aren't named, such as most elements' outer s, or in no orbital, as between the atoms. At the conduction-band bottom it is so large that the named shells are a poor description. Most metals' empty p shells aren't projected on, so their neighbours' counts and shares take in part of that weight."]}, "run_times": {"this_property": ["Our DFT code, r²SCAN+rVV10 single point with density of states (10 atoms, 72 k-points, 702-point k-mesh for the density of states): 29 s on 16 vCPUs (Intel Xeon)."]}}